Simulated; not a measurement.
{"molecule": "AlF3(PMe3)", "what": "The cross section and rate for the ionisation of trifluoro(trimethylphosphine)aluminium by electrons, with its polarisability, in the gas", "formula": "C3H9AlF3P", "ligands": {"PMe3": "trimethylphosphine"}, "about": "Each species is calculated as one molecule in vacuum, in its lowest form found. Molecules are chosen to fill series, and some have never been made.", "series": ["The ions of MF3(PMe3), in the gas", "The ions of Al(PMe3)X3, in the gas", "The ions of AlF3L (L neutral), in the gas"], "method": {"structure": "The lowest form found of the neutral, a singlet, from starts that the learned potential OrbMol-v2 proposed. It was relaxed in ωB97X-D3(BJ), in PySCF.", "cross_section": "The binary-encounter-Bethe (BEB) model of Kim and Rudd (Phys. Rev. A 50, 3954), a formula with no fitted constant, on the binding and kinetic energies of Hartree–Fock orbitals from PySCF 2.15.1. Those are in def2-TZVP. The level with the largest share (95%) of the orbital that ωB97X-D3(BJ)'s ion lacks is moved to ωB97M-V's vertical ionisation energy, as is any that lies above that, and the others keep Hartree–Fock's energies, which are often too deep. The rates depend strongly on those levels, so they're rougher than the peak. It's the total over all the ions that a collision gives, but leaves out excitation followed by autoionisation. Orbitals of like energies are listed together. Atoms beyond Ne have that basis uncontracted, and SBKJC core potentials, after Huo and Kim (Chem. Phys. Lett. 319, 576). Ionisation from those cores is left out.", "on_G₀W₀'s_levels": "The same sum, on ωB97X-D3(BJ)'s orbitals in that basis, with their binding energies from PySCF's G₀W₀ (density-fitted, by analytic continuation), and with no level moved. Each estimates a band of the photoelectron spectrum, without spin–orbit coupling, though beyond about 20 eV a real band often breaks up into satellites. Levels that DFT puts deeper than 40 eV only keep DFT's energies, and are marked so. A level's make-up is Löwdin's, in the free atoms' orbitals.", "dipole_and_polarisability": "ωB97M-V without its VV10 term, in PySCF, with all electrons in x2c-TZVPPall and diffuse functions. The polarisability is the electronic part alone, from the dipole in small static fields."}, "checks_against_measurements": ["On 13 measured peak cross sections of main-group molecules (etchants, CO2 and halides of Si, Ga, Ge and Sn), BEB on Hartree–Fock's levels is off by a mean of 1.54 Å² (20.6%), and it misses the limits that were set beforehand (20% in values, 50% in their differences, and 85% of those with the right sign). Its mean signed error is -9.8%, and its largest is 3.71 Å². Its differences between related molecules are 38% off, and 10 of the 11 that are clearly not zero have the right sign. On those 13, BEB on G₀W₀'s levels is off by 22.7%, and misses the limits too. On 7 more (alcohols, oxides of nitrogen and C2H2), which are too few to judge, the two are off by 12.5% and 20.6%, or 16.1% and 19.5% with a rough value for SiMe4.", "The rates, and the cross sections away from the peak, aren't checked.", "On 240 measured photoelectron bands up to 20 eV, of 50 small closed-shell molecules with no metal (matched in order), G₀W₀ is off by a mean of 0.24 eV (1.6%) and at most 1.0 eV, which passes the limit of 3% that was set beforehand. On 58 measured first bands of closed shells, many with heavy atoms, G₀W₀ is off by a mean of 0.15 eV (1.3%) and at most 0.5 eV, which passes the limit of 3% that was set beforehand. Radicals' aren't checked.", "On 16 measured polarisabilities (of hydrides, halides, three metallocenes and OsO4), ωB97M-V is off by a mean of 0.31 Å³ (3.6%), which passes the limit of 6% that was set beforehand, as do its trends. It had no case like this one, so this counts as unchecked."], "vertical_ionisation_energy_eV": {"ωB97M-V": 10.65, "PBE0-D3(BJ)": 10.41, "r²SCAN-D4": 10.15, "B2GP-PLYP-D3(BJ)": 10.66, "CCSD(T)": 10.84}, "Hartree–Fock_orbitals_[binding_eV,kinetic_eV,electrons]": [[11.6, 29.1, 2, "moved to the ionisation energy"], [14.0, 29.3, 4], [15.5, 84.0, 2], [15.7, 29.0, 2], [15.8, 78.3, 4], [16.2, 75.4, 6], [16.3, 32.1, 4], [17.0, 46.3, 4], [17.1, 56.8, 4], [17.6, 32.2, 2], [18.4, 64.4, 2], [21.0, 22.8, 2], [26.7, 33.6, 4], [29.3, 24.4, 2], [40.9, 104.0, 6], [306.5, 435.9, 6], [713.4, 1013.4, 6]], "BEB_cross_section_Å²": {"12 eV": 0.163, "15 eV": 0.639, "20 eV": 3.23, "30 eV": 8.45, "50 eV": 13.5, "70 eV": 15.1, "100 eV": 15.4, "200 eV": 12.9, "500 eV": 7.97, "1000 eV": 4.93}, "its_peak": {"eV": 89, "Å²": 15.4}, "BEB_rate_coefficient_for_Maxwellian_electrons_m³_per_s": {"kT = 2 eV": {"value": 1.2e-16, "with_the_methods'_highest_and_lowest_ionisation_energies": [1.1e-16, 1.5e-16]}, "kT = 3 eV": {"value": 1.3e-15, "with_the_methods'_highest_and_lowest_ionisation_energies": [1.3e-15, 1.5e-15]}, "kT = 5 eV": {"value": 1.2e-14, "with_the_methods'_highest_and_lowest_ionisation_energies": [1.2e-14, 1.3e-14]}, "kT = 10 eV": {"value": 8e-14, "with_the_methods'_highest_and_lowest_ionisation_energies": [8e-14, 8.2e-14]}}, "on_G₀W₀'s_levels": {"G₀W₀_levels_[binding_eV,kinetic_eV,electrons,make-up]": [[11.0, 36.8, 2, "45% P 3p, 20% F 2p"], [13.5, 45.2, 4, "42% C 2p, 29% F 2p"], [13.5, 87.2, 2, "100% F 2p"], [13.6, 67.6, 4, "70% F 2p"], [14.2, 80.8, 4, "97% F 2p"], [14.5, 68.1, 2, "78% F 2p"], [14.9, 28.4, 2, "59% C 2p, 38% H 1s"], [15.1, 78.3, 4, "93% F 2p"], [15.4, 27.5, 4, "59% C 2p, 35% H 1s"], [16.1, 24.6, 4, "58% C 2p, 29% H 1s"], [16.2, 66.1, 2, "75% F 2p"], [16.6, 25.8, 2, "48% C 2p, 23% H 1s"], [19.2, 23.4, 2, "35% C 2p, 25% P 3s"], [23.7, 34.5, 4, "52% C 2s, 35% H 1s"], [25.6, 24.0, 2, "40% C 2s, 25% P 3s"], [35.1, 104.7, 6, "89% F 2s"], [280.6, 435.5, 6, "99% C 1s", "DFT's"], [671.8, 1012.9, 6, "100% F 1s", "DFT's"]], "BEB_cross_section_Å²": {"12 eV": 0.0951, "15 eV": 0.773, "20 eV": 4.36, "30 eV": 10.3, "50 eV": 15.8, "70 eV": 17.4, "100 eV": 17.5, "200 eV": 14.6, "500 eV": 8.9, "1000 eV": 5.49}, "its_peak": {"eV": 86, "Å²": 17.6}, "BEB_rate_coefficient_for_Maxwellian_electrons_m³_per_s": {"kT = 2 eV": 1.4e-16, "kT = 3 eV": 1.7e-15, "kT = 5 eV": 1.5e-14, "kT = 10 eV": 9.8e-14}, "agreement": "Its first level, at 11.01 eV, is 3% above ωB97M-V's vertical ionisation energy. Its peak is 14% above that on Hartree–Fock's levels, and its rate at kT = 3 eV is 25% above theirs."}, "in_ωB97M-V": {"dipole_moment_D": 7.54, "mean_polarisability_Å³": 12.5}, "atoms_in_ωB97X-D3(BJ)_Å": "Al 0.000 0.000 0.000; F -1.489 -0.129 0.745; F 0.212 1.336 -0.978; F 1.318 -0.460 0.916; C -1.493 -1.621 -2.751; P -0.094 -1.772 -1.611; C -0.256 -3.405 -0.847; C 1.383 -1.862 -2.655; H -1.412 -0.666 -3.292; H -1.515 -2.452 -3.471; H -2.427 -1.609 -2.171; H -1.172 -3.427 -0.239; H -0.296 -4.202 -1.605; H 0.603 -3.573 -0.180; H 1.502 -0.907 -3.187; H 1.311 -2.684 -3.382; H 2.265 -2.011 -2.015", "run_times": ["ωB97X-D3(BJ) relaxations of a neutral species, with its vibrations, and its single points in four functionals and with spin–orbit coupling, and its ions at that structure, its Hartree–Fock orbitals and its dipole in small fields, in PySCF (17 atoms): 719 s on 8 vCPUs (Intel Xeon).", "ωB97X-D3(BJ) single points of a neutral and its cation, with the neutral's Hartree–Fock orbitals and G0W0 levels, in PySCF (17 atoms): 122 s on 8 vCPUs (Intel Xeon)."]}